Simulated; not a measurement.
{"formula": "CoGa2O4", "space_group": "Imma", "property": "the gap and the moments in a hybrid functional", "method": {"name": "a hybrid functional, starting from the crystal as relaxed in r²SCAN+U (U = 2.3 eV on Co)", "program": "dft", "settings": {"hybrid": "r2SCAN0"}, "run_in": "r²SCAN0", "as_run": ["The DFT code calculated the crystal as relaxed in r²SCAN+U, with no atom moved and in its magnetic order, in r²SCAN0, which has 25% exact exchange at every range, with the rest of exchange and correlation from r²SCAN."], "in_general": "Bands and any moments are made self-consistent in the hybrid from the ground state's magnetic order, with atoms held and without spin–orbit coupling. The less a crystal screens, the more exact exchange it needs. In our tests against 125 nonmagnetic solids' measured gaps, HSE06 was mostly nearer where PBE0 gave under 5 eV, which averaged 0.5 too wide. PBE0 was nearer above. Beyond 6.5 eV both fell short. The DFT code gives the levels and the moments, and our own scripts find the band edges among them.", "caveats": ["The real crystal is a cubic spinel with somewhat over half its Co on octahedral sites, mixed with Ga, and the rest on tetrahedral ones. This is an ordered model with all of it on octahedral sites, in Imma, whose a and b axes lie at 45° to the cube's."]}, "notes": ["The DFT code calculated the crystal as relaxed in r²SCAN+U, with no atom moved and in its magnetic order, in r²SCAN0, which has 25% exact exchange at every range, with the rest of exchange and correlation from r²SCAN."], "structure": {"cell": {"a": 5.794, "b": 5.935, "c": 8.356}, "sites": [["Co", "4c", 0.25, 0.25, 0.25], ["Ga", "4a", 0, 0, 0], ["Ga", "4e", 0, 0.25, 0.6345], ["O", "8h", 0, 0.0043, 0.235], ["O", "8i", 0.2349, 0.25, 0.9978]], "relaxed_in": "r²SCAN+U (U = 2.3 eV on Co)", "starting_structure": "a calculated one from the Alexandria database"}, "values": {"band_gap_by_r²SCAN0_in_eV": 3.84}, "notes_on_the_results": {"notes": ["Band gap (r²SCAN0): 3.84 eV, direct. That is in the zone of the magnetic cell, which is twice as large as the crystal's primitive cell and folds its bands. r²SCAN+U's own gap is 1.70 eV, and direct.", "Moments in r²SCAN0: Co 2.64 (2.59 before) μB, with a net moment of 0.00 μB per formula unit."]}, "run_times": {"this_calculation": ["r²SCAN0 single point with band energies (28 atoms, 24 k-points, bands at 4 k-points, spin-polarised): 15 min on 16 vCPUs (Intel Xeon)."]}}